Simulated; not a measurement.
{"formula": "Ti6AuZn", "space_group": "Pm-3", "property": "plasma frequency and Fermi velocity", "method": {"name": "r²SCAN", "program": "The DFT code and BoltzTraP2 26.3.1", "known_error": "In our tests on 28 metals, its plasma frequencies missed the measured ones by 13% in the median and were mostly too high, most of all in the magnets Fe and FeSn, at 1.7 and 2.6 times the measured."}, "notes": ["BoltzTraP2 interpolated the bands from 869 irreducible k-points. The sums over the Fermi surface are at 300 K, without spin–orbit coupling. The plasma frequency is Drude's, unscreened. All electrons are taken to have one mean free path λ, which isn't calculated. Correlations that make electrons heavier are left out.", "These are the figures of the magnetic order that is given, and can change much with that order."], "caution": "The crystal's structure or ground state is in some doubt; see the notes after the results.", "structure": {"cell": {"a": 5.07}, "sites": [["Ti", "6f", 0.2502, 0, 0.5], ["Au", "1a", 0, 0, 0], ["Zn", "1b", 0.5, 0.5, 0.5]], "relaxed_in": "r²SCAN", "starting_structure": "a calculated one from the Open Quantum Materials Database"}, "values": {"plasma_frequency_eV": 2.45, "rms_fermi_velocity_1e5_m_per_s": 1.88, "resistivity_times_mean_free_path_1e-16_ohm_m2": 16.4}, "ground_state": {"method": "r²SCAN", "program": "dft", "energy_above_hull_meV_per_atom": 10, "magnetic_order": "antiferromagnetic"}, "notes_on_the_results": {"notes": ["On their own k-mesh, these sums have 1.07 states per eV and atom at the Fermi level.", "The remaining notes are on the crystal's structure and ground state.", "DFT often gives a metal weak moments that the real one lacks, so this one's may not be real."]}, "run_times": {"this_property": ["r²SCAN single point with band energies, 8 runs (16 atoms, 432 k-points, spin-polarised): from 42 s (bands at 63 k-points) to 2.2 min (bands at 342 k-points) on 16 vCPUs (AMD EPYC), summing to 11 min.", "BoltzTraP2, band interpolation and Boltzmann transport, 4 runs (16 atoms, 28 bands): from 6 s (63 irreducible k-points) to 11 s (869 irreducible k-points) on 4 vCPUs (AMD EPYC), summing to 30 s.", "Together these used 3.0 vCPU-hours."]}}